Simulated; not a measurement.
{"formula": "MnS2", "space_group": "P6_3mc", "property": "refractive index and optical absorption", "method": {"name": "r²SCAN+rVV10 by independent particles, moved to HSE06's gap, without excitons, local fields, phonons or spin–orbit coupling", "program": "dft", "known_error": "We have no test on magnets, and in our tests on 54 other crystals with direct gaps over 1.2 eV, it missed the refractive index measured below the gap by 3% on average."}, "notes": ["In a magnet one shift for all transitions is crude, and those within an ion's own shell, which colour many such crystals, are missing. Its magnetic order, with its orbitals, has less symmetry than the given structure, and so adds to any difference between polarisations. Domains, or warmth, would average that part out. Local fields would lower the index and the absorption most for light polarised perpendicular to its layers. In our tests on four layered semiconductors, that index less the one within the layers was 0.2 to 0.6 too high, so a large birefringence may be half the real one, and a small one many times too small or of the wrong sign.", "HSE06 can hold up moments and open a false gap in a compound that is really a metal, as many with one d electron or a mixed valence are.", "The onsets share the error of HSE06's gap. In our tests on 44 magnetic insulators of 3d metals, HSE06 missed the measured gap, mostly an edge of absorption, by 0.7 eV on average, and was usually too wide.", "The remaining notes are on the crystal's structure and ground state.", "Without a U, the gap in r²SCAN+rVV10 of a compound with moments on an open d shell can be several times too narrow.", "r²SCAN+rVV10 can choose the wrong magnetic order, or give one to a crystal that really has none."], "caution": "Some of these results are doubtful; see the notes after them.", "values": {"refractive_index_at_long_wavelengths": 3.77, "electronic_permittivity": 14.2, "refractive_index_at_589_nm": 4.09, "refractive_index_at_589_nm_by_polarisation": {"across c": 4.28, "along c": 3.73}, "birefringence_at_long_wavelengths": 0.967, "birefringence_at_589_nm": 0.552, "abbe_number": null, "onset_of_direct_absorption_at_1_per_μm_eV": 1.14, "onset_above_band_gap_eV": 0.41, "onset_of_direct_absorption_at_10_per_μm_eV": 1.44, "direct_absorption_at_589_nm_per_μm": 29, "efficiency_of_an_ideal_solar_cell_0.5_μm_thick_by_direct_absorption_percent": 17.7}, "measured": ["Measured on MnS2 (hauerite, pyrite type, Pa-3): electronic permittivity 6.139 (infrared spectrum).", "Measured on MnS2 (hauerite, Pa-3): refractive index 2.69 (single crystal, at 671 nm, lithium light).", "Measured on MnS2 (hauerite, Pa-3): refractive index 2.69 (at 671 nm).", "Measured on MnS2 (hauerite, Pa-3): refractive index 2.58 (at 910 nm).", "Measured on MnS2 (Pa-3): refractive index 2.634 (at 852 nm)."], "structure": {"cell": {"a": 3.333, "c": 11.402}, "sites": [["Mn", "2b", "1/3", "2/3", 0], ["S", "2a", 0, 0, 0.116], ["S", "2b", "1/3", "2/3", 0.3843]], "relaxed_in": "r²SCAN+rVV10", "starting_structure": "a calculated one from the Open Quantum Materials Database"}, "ground_state": {"method": "r²SCAN+rVV10", "program": "dft", "energy_above_hull_meV_per_atom": 0, "magnetic_order": "antiferromagnetic", "kind_of_order_is_decided_in_this_method": false}, "notes_on_the_results": {"notes": ["Every transition is moved up by 0.39 eV, which makes the least direct gap 0.94 eV, as in HSE06. The band gap in HSE06 is 0.72 eV, and without phonons nothing is absorbed between the two.", "The transition across r²SCAN+rVV10's least direct gap is forbidden or nearly so: its Kane energy 2|p|²/m is under 0.01 eV. The first transition at that point whose mean Kane energy is 1 eV or more lies 0.51 eV higher.", "Some polarisation reaches 1 per μm at 1.12 eV, and at 1.37 eV all of them do, a spread of 0.25 eV. By axis, it is first reached at 1.12 eV across c and 1.37 eV along c.", "Up to 8 eV, the mean ε₂, smoothed by 0.1 eV, has peaks of 12 at 1.7 eV and 17 at 2.8 eV.", "Light of 589 nm lies above the direct gap, so the index there is the real part of a complex one, which we haven't tested and which can change fast with the wavelength. The mean index rises by 0.1551 from 656 to 486 nm, for an Abbe number of 20.0, which doesn't count, since the crystal absorbs at or near those wavelengths.", "Sunlight (AM1.5G) offers 59.4 mA/cm² above the band gap of 0.72 eV, of which a film 500 nm thick on a mirror, with no reflection at its front, absorbs 43.9 by direct transitions. With only the radiative loss of a perfect absorber with that gap, a film's efficiency would be 17.7%.", "The order of its spins splits polarisations that the given structure makes alike, so the spread of the onsets is unsure, and the birefringence may owe something to that order.", "The remaining notes are on the crystal's structure and ground state.", "A non-collinear magnetic order, of which none was calculated, is likely to be lower.", "In its magnetic order, a distortion strains the crystal by up to 0.4% and shifts atoms by up to 0.03 Å, which is averaged out in the structure that is given."]}, "run_times": {"this_property": ["HSE06 single point with band energies (24 atoms, 24 k-points, bands at 6 k-points, spin-polarised): 3.6 min on 16 vCPUs (Intel Xeon).", "HSE06 single point with band energies (24 atoms, 24 k-points, bands at 6 k-points, spin-polarised): 2.1 min on 32 vCPUs (Intel Xeon).", "PBEsol+U single point, 6 runs (24 atoms, 6 k-points, spin-polarised): 7 to 10 s each on 4 vCPUs, summing to 49 s.", "PBEsol+U search for the lowest filling of the orbitals (24 atoms, 6 k-points, spin-polarised, light settings): 16 s on 4 vCPUs (AMD EPYC).", "r²SCAN+rVV10 single point with independent-particle optics (24 atoms, 144 k-points, 235 bands, k·p interpolation between the k-points, spin-polarised): 5.7 min on 16 vCPUs (Intel Xeon).", "r²SCAN+rVV10 single point with independent-particle optics (24 atoms, 144 k-points, 1 k-point for the optics, 73 empty bands, spin-polarised): 62 s on 16 vCPUs (AMD EPYC).", "Together these used 4.0 vCPU-hours."]}}